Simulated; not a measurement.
{"formula": "RbBa2USe5", "space_group": "Immm", "property": "effective masses", "method": {"name": "r²SCAN+rVV10 without spin–orbit coupling or phonons, as the bare bands' conductivity masses, averaged over each edge's carriers at 300 K", "program": "Our DFT code and BoltzTraP2 26.3.1"}, "notes": ["A carrier's mass is the harmonic mean over directions.", "The distance to the next band is the least at one k-point, among the states within 0.1 eV of the edge.", "The moments are held in their order, which a real crystal may have lost at 300 K. Another order, even of nearly the same energy, can halve or double a heavy mass.", "In reality an actinide's 5f bands are much changed by spin–orbit coupling and by correlation, which are left out, so the figures for any edge that is made of them are only a rough guide.", "The remaining notes are on the crystal's structure and ground state.", "A partly filled 5f shell has several states in r²SCAN, and a calculation can end in one that is up to 0.1 eV per atom above the lowest, with another gap and another ranking of the magnetic orders.", "The ground state's moments on uranium are the spins alone, without the orbital moments that spin–orbit coupling brings. The real moments on uranium, and their order, may be quite different, or they may vanish.", "r²SCAN puts the filled 5f levels of uranium too high and the empty ones too low, so the real gap may be much wider than r²SCAN's.", "With spin–orbit coupling a gap in r²SCAN+rVV10 is usually too narrow, so it needn't be nearer the real one than the gap without.", "r²SCAN+rVV10 can choose the wrong magnetic order, or give one to a crystal that really has none."], "caution": "Some of these results are doubtful; see the notes after them.", "structure": {"cell": {"a": 5.338, "b": 7.835, "c": 15.393}, "sites": [["Rb", "2a", 0, 0, 0], ["Ba", "4j", 0.5, 0, 0.2897], ["U", "2c", 0.5, 0.5, 0], ["Se", "2d", 0.5, 0, 0.5], ["Se", "8l", 0, 0.2371, 0.3691]], "relaxed_in": "r²SCAN+rVV10", "starting_structure": "a calculated one from the Alexandria database"}, "values": {"electron_mass_mₑ": 5.8, "electron_masses_by_direction_mₑ": {"along a": 3.9, "along c": 5.8, "along b": 11}, "electron_density_of_states_mass_mₑ": 8.4, "effective_density_of_conduction_states_at_300_K_per_cm3": 6.1e+20, "distance_to_the_next_conduction_band_of_its_spin_eV": 0.0, "hole_mass_mₑ": 1.2, "hole_masses_by_direction_mₑ": {"along b": 0.44, "along c": 6.0, "along a": 7.3}, "hole_density_of_states_mass_mₑ": 2.8, "effective_density_of_valence_states_at_300_K_per_cm3": 1.2e+20, "distance_to_the_next_valence_band_of_its_spin_eV": 0.23}, "ground_state": {"method": "r²SCAN+rVV10", "program": "our DFT code", "energy_above_hull_meV_per_atom": 33, "magnetic_order": "antiferromagnetic"}, "repeats": [{"of": "a calculation of effective masses", "report": ["Carrier masses, on the structure that our DFT code relaxed, by BoltzTraP2 on VASP's bands in r²SCAN+rVV10 without spin–orbit coupling, whose gap is 0.99 eV. They are averaged over the carriers in all of a band edge's valleys at 300 K, with one relaxation time.", "Electrons: 3.85 mₑ along a, 5.74 along c and 11.2 along b, with a harmonic mean of 5.73. Their density-of-states mass, with all bands and valleys, is 8.29 mₑ. At the edge's own wavevector, the next band of its spin lies 0.17 eV higher. Among the states within 0.1 eV of the edge, that vertical distance falls to zero.", "Holes: 0.44 mₑ along b, 6.04 along c and 7.32 along a, with a harmonic mean of 1.16. Their density-of-states mass, with all bands and valleys, is 2.84 mₑ. At the edge's own wavevector, the next band of its spin lies 0.34 eV lower. Among the states within 0.1 eV of the edge, that vertical distance falls to about 0.23 eV.", "The magnetic cell is twice as large as the crystal's primitive cell. That folds the bands, so the next band can be the same one, brought from another wavevector.", "Each run chooses its own uniform k-mesh, which here has 84 points, so part of any difference from another run may be the mesh's.", "In reality an actinide's 5f bands are much changed by spin–orbit coupling and by correlation, which are left out, so the figures for any edge that is made of them are only a rough guide."], "run_times": {"this_calculation": ["BoltzTraP2, band interpolation and Boltzmann transport (18 atoms, 12 bands, 720 irreducible k-points): 16 s on 4 vCPUs (Intel Xeon)."]}}], "notes_on_the_results": {"notes": ["The magnetic cell is twice as large as the crystal's primitive cell. That folds the bands, so the next band can be the same one, brought from another wavevector."], "on_the_method": {"known_error": "We have no test on magnets or on bands as narrow as its electrons', whose masses depend strongly on the functional, and whose real carriers often hop as small polarons."}}, "run_times": {"this_property": ["Our DFT code, r²SCAN+rVV10 single point with band energies, 6 runs (18 atoms, 64 k-points, spin-polarised): from 47 s (bands at 207 k-points) to 3.2 min (bands at 320 k-points) on 16 vCPUs, summing to 9.7 min.", "BoltzTraP2, band interpolation and Boltzmann transport (18 atoms, 12 bands, 720 irreducible k-points): 9 s on 4 vCPUs (AMD EPYC).", "Together these used 2.6 vCPU-hours."]}}